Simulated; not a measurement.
{"material": "amorphous Lu₀.₆Ga₀.₄O₁.₀₉N₀.₂₇ on SiGe", "family": "amorphous insulators on silicon, germanium and other cubic channels", "design": {"channel": "SiGe", "host": "Lu", "guest": "Ga", "share": 0.4, "nitrogen": 0.2}, "what": "one cell of amorphous Lu₀.₆Ga₀.₄O₁.₀₉N₀.₂₇", "formula": "Ga19Lu28N13O51", "method": "Quenched from the melt with the learned potential PET-MAD, which also gave the vibrations, and relaxed with its cell in r²SCAN (our DFT code). The gap with vibrations is from one snapshot, so its difference from the gap at rest is noisy. A gap is at Γ. It passes over one filled level for every 20 anions, and up to as many empty ones that are spread over fewer than ten atoms. The optical permittivity is from r²SCAN in VASP.", "check_against_measurements": {"summary": "This method failed its check, against internal photoemission from one group on 12 channels and photoemission from seven groups on silicon. Between channels, a change in the insulator's conduction edge over the channel's valence edge was 0.68 eV off (root mean square), where 0.5 was allowed and predicting no change gives 0.70. A change of insulator was 0.69 eV off for electrons, against 0.64, and 0.87 for holes, against 0.92. Without silica, both were about twice as far off as predicting no change. Against internal photoemission, the conduction edges of insulators other than silica lay 0.5 eV too low on silicon, on average, and 0.5 eV too high on germanium. Barriers for holes were 0.7 eV too high on average, and Al₂O₃'s and HfO₂'s on silicon 0.9 to 2.3 eV too high. Nine of the alloy channels weren't compared, SiGe among them. The channel's gap, which the barrier for electrons subtracts, is unchecked, as are the density, the permittivity and the bonds.", "properties": {}}, "caveats": ["By our own rule, a cell is partly crystallised if its cations' strongest Bragg peak is over half a perfect crystal's. Glassy ones have 0.15 to 0.4 of it, and some lie between.", "The hybrid's gaps of these glasses can miss those of real films by about 2 eV either way. Silica's is 9.9 eV against a measured 8.9 (Afanas'ev and Stesmans, 2000)."], "quench_ps": 13.8, "partly_crystallised": false, "density_g_cm3": 8.084, "optical_permittivity_zz": 4.056, "gap_ev": {"r2scan": 2.782, "hse06": 3.742, "dielectric_dependent_pbe0": 4.439, "dielectric_dependent_pbe0_with_vibrations": 4.237}, "cations": {"Ga": {"anions_around": 4.0, "median_bond_angstrom": 1.878}, "Lu": {"anions_around": 6.286, "median_bond_angstrom": 2.259}}, "largest_force_left_ev_angstrom": 0.042, "structure_from_learned_potential": {"lattice_angstrom": [[11.41, 0.0, 0.0], [0.0, 11.41, 0.0], [0.0, 0.0, 11.41]], "sites_fractional": [["O", 0.2108, 0.3321, 0.496], ["O", 0.226, 0.3634, 0.9662], ["O", 0.0784, 0.1336, 0.3584], ["O", 0.0855, 0.5189, 0.2657], ["Lu", 0.6813, 0.9667, 0.2057], ["Lu", 0.0285, 0.3474, 0.512], ["Ga", 0.5845, 0.2271, 0.0776], ["Lu", 0.255, 0.4915, 0.5791], ["O", 0.8833, 0.0887, 0.5049], ["Lu", 0.1214, 0.9941, 0.9012], ["N", 0.0199, 0.2892, 0.1202], ["Lu", 0.4799, 0.915, 0.4474], ["Lu", 0.7117, 0.4028, 0.615], ["O", 0.9599, 0.7115, 0.1756], ["O", 0.0832, 0.1767, 0.6249], ["Lu", 0.7738, 0.6588, 0.2019], ["Ga", 0.1644, 0.2361, 0.754], ["O", 0.0506, 0.0607, 0.0685], ["O", 0.1078, 0.8273, 0.0025], ["Ga", 0.4863, 0.1683, 0.6495], ["O", 0.5493, 0.3078, 0.6922], ["Ga", 0.0585, 0.3337, 0.968], ["O", 0.8096, 0.6406, 0.9987], ["Ga", 0.1864, 0.8896, 0.3631], ["O", 0.3356, 0.168, 0.1128], ["O", 0.2059, 0.9652, 0.2189], ["Ga", 0.951, 0.8192, 0.7113], ["Lu", 0.7022, 0.1286, 0.4601], ["O", 0.188, 0.6098, 0.9403], ["N", 0.2803, 0.9373, 0.4856], ["O", 0.8155, 0.5619, 0.6299], ["O", 0.0244, 0.8685, 0.3436], ["N", 0.5081, 0.0508, 0.7826], ["Ga", 0.2386, 0.485, 0.8585], ["O", 0.6905, 0.9369, 0.4041], ["O", 0.3535, 0.9384, 0.024], ["N", 0.2893, 0.6944, 0.5968], ["O", 0.2077, 0.7229, 0.335], ["O", 0.8098, 0.1221, 0.898], ["Lu", 0.7238, 0.3547, 0.2784], ["Lu", 0.9686, 0.5169, 0.7162], ["Lu", 0.8744, 0.1537, 0.0828], ["O", 0.5395, 0.0701, 0.5332], ["Lu", 0.0203, 0.6651, 0.3665], ["O", 0.3142, 0.1741, 0.3265], ["O", 0.6116, 0.0665, 0.0553], ["O", 0.0267, 0.2205, 0.8543], ["N", 0.7982, 0.1204, 0.263], ["Lu", 0.7885, 0.4516, 0.9874], ["N", 0.2509, 0.142, 0.8634], ["Lu", 0.2955, 0.7605, 0.9805], ["Ga", 0.9777, 0.4049, 0.2292], ["Lu", 0.6491, 0.2021, 0.8363], ["O", 0.3279, 0.1547, 0.6437], ["O", 0.4803, 0.7383, 0.373], ["O", 0.7171, 0.3797, 0.8247], ["O", 0.9512, 0.953, 0.8116], ["Lu", 0.5328, 0.4468, 0.8341], ["Ga", 0.9222, 0.1711, 0.3579], ["O", 0.8311, 0.7109, 0.3959], ["Lu", 0.224, 0.1435, 0.4876], ["Lu", 0.7121, 0.686, 0.5513], ["Ga", 0.2138, 0.8437, 0.6183], ["O", 0.6037, 0.6141, 0.7718], ["N", 0.3885, 0.6623, 0.132], ["O", 0.065, 0.5314, 0.5432], ["Lu", 0.8814, 0.9023, 0.4613], ["O", 0.9732, 0.6895, 0.7984], ["N", 0.2454, 0.897, 0.7737], ["O", 0.807, 0.8423, 0.6297], ["Lu", 0.4461, 0.701, 0.715], ["Ga", 0.3364, 0.0344, 0.7668], ["O", 0.898, 0.3387, 0.6506], ["O", 0.5585, 0.2416, 0.2368], ["Ga", 0.5019, 0.5293, 0.1361], ["O", 0.5936, 0.523, 0.0003], ["O", 0.7363, 0.2909, 0.0763], ["O", 0.3683, 0.5184, 0.7672], ["Ga", 0.3546, 0.0091, 0.1677], ["Ga", 0.5198, 0.5371, 0.3935], ["Lu", 0.6449, 0.7008, 0.9368], ["Ga", 0.4951, 0.7658, 0.2067], ["Ga", 0.3423, 0.2376, 0.959], ["Ga", 0.4018, 0.2715, 0.2413], ["O", 0.1562, 0.4058, 0.7368], ["O", 0.5948, 0.543, 0.5337], ["N", 0.9111, 0.3379, 0.3648], ["Lu", 0.2664, 0.5481, 0.2393], ["Ga", 0.8223, 0.9609, 0.9175], ["O", 0.6783, 0.3095, 0.4563], ["N", 0.4993, 0.2831, 0.9484], ["Lu", 0.6502, 0.9504, 0.6817], ["N", 0.6383, 0.7884, 0.1293], ["N", 0.6135, 0.5241, 0.2609], ["O", 0.38, 0.4133, 0.1706], ["O", 0.4755, 0.9439, 0.2513], ["Ga", 0.3334, 0.6882, 0.4412], ["Lu", 0.0172, 0.892, 0.153], ["O", 0.5524, 0.8137, 0.6015], ["O", 0.972, 0.4675, 0.9188], ["O", 0.8443, 0.9474, 0.0773], ["Lu", 0.1521, 0.1618, 0.1927], ["O", 0.4639, 0.7725, 0.8881], ["O", 0.7242, 0.1268, 0.6706], ["Lu", 0.9109, 0.1587, 0.7084], ["Lu", 0.0042, 0.6572, 0.9828], ["Lu", 0.5207, 0.948, 0.9434], ["O", 0.0445, 0.8395, 0.5825], ["O", 0.8405, 0.4814, 0.1759], ["O", 0.6925, 0.8821, 0.8612], ["N", 0.3564, 0.5255, 0.4068]]}, "structure_after_r2scan": {"lattice_angstrom": [[11.441, 0.051, -0.195], [0.051, 11.383, 0.242], [-0.195, 0.242, 11.399]], "sites_fractional": [["O", 0.1976, 0.3381, 0.4976], ["O", 0.2255, 0.358, 0.9696], ["O", 0.0825, 0.1255, 0.3612], ["O", 0.0856, 0.5093, 0.2727], ["Lu", 0.6857, 0.9584, 0.2104], ["Lu", 0.0167, 0.3506, 0.5102], ["Ga", 0.5905, 0.2226, 0.0876], ["Lu", 0.2482, 0.4923, 0.5783], ["O", 0.8785, 0.0961, 0.5107], ["Lu", 0.1165, 0.9978, 0.8998], ["N", 0.015, 0.2872, 0.1185], ["Lu", 0.4792, 0.925, 0.4424], ["Lu", 0.7032, 0.4183, 0.6269], ["O", 0.9655, 0.7073, 0.1721], ["O", 0.0785, 0.1821, 0.6269], ["Lu", 0.7787, 0.6645, 0.193], ["Ga", 0.1645, 0.2379, 0.7547], ["O", 0.0542, 0.062, 0.0639], ["O", 0.1091, 0.8274, 0.001], ["Ga", 0.48, 0.1703, 0.6555], ["O", 0.5446, 0.3091, 0.6974], ["Ga", 0.0579, 0.33, 0.9663], ["O", 0.8125, 0.6375, 0.994], ["Ga", 0.1886, 0.8906, 0.3653], ["O", 0.3395, 0.1636, 0.1201], ["O", 0.2089, 0.9654, 0.2178], ["Ga", 0.9497, 0.8267, 0.7012], ["Lu", 0.6944, 0.1428, 0.4781], ["O", 0.1864, 0.6083, 0.9373], ["N", 0.2826, 0.9414, 0.4867], ["O", 0.8116, 0.5747, 0.6205], ["O", 0.0302, 0.862, 0.344], ["N", 0.5087, 0.049, 0.788], ["Ga", 0.237, 0.4833, 0.861], ["O", 0.6783, 0.9533, 0.4082], ["O", 0.3587, 0.9343, 0.0151], ["N", 0.2878, 0.6941, 0.5955], ["O", 0.2088, 0.722, 0.3317], ["O", 0.8135, 0.1189, 0.897], ["Lu", 0.7175, 0.3693, 0.2839], ["Lu", 0.9662, 0.5236, 0.7115], ["Lu", 0.8777, 0.1409, 0.0834], ["O", 0.5303, 0.0796, 0.5361], ["Lu", 0.0228, 0.6635, 0.3647], ["O", 0.3065, 0.1939, 0.3339], ["O", 0.6255, 0.0658, 0.0572], ["O", 0.0283, 0.2195, 0.8528], ["N", 0.8518, 0.0508, 0.2585], ["Lu", 0.7942, 0.4462, 0.9918], ["N", 0.2523, 0.1393, 0.8673], ["Lu", 0.2932, 0.7636, 0.9592], ["Ga", 0.9762, 0.3992, 0.2274], ["Lu", 0.6471, 0.1946, 0.8421], ["O", 0.3225, 0.1585, 0.6515], ["O", 0.4807, 0.7435, 0.3737], ["O", 0.7152, 0.373, 0.8345], ["O", 0.9492, 0.9582, 0.8002], ["Lu", 0.5294, 0.4382, 0.8456], ["Ga", 0.9246, 0.1578, 0.3566], ["O", 0.8285, 0.7249, 0.3797], ["Lu", 0.2215, 0.1482, 0.4913], ["Lu", 0.7101, 0.7021, 0.53], ["Ga", 0.2157, 0.8458, 0.6202], ["O", 0.607, 0.5986, 0.777], ["N", 0.3868, 0.6637, 0.1281], ["O", 0.0558, 0.5377, 0.5374], ["Lu", 0.883, 0.9169, 0.4431], ["O", 0.9709, 0.6944, 0.7931], ["N", 0.2417, 0.8964, 0.7777], ["O", 0.8049, 0.8491, 0.6171], ["Lu", 0.4555, 0.6905, 0.7045], ["Ga", 0.337, 0.0311, 0.7765], ["O", 0.8905, 0.3481, 0.651], ["O", 0.5673, 0.2345, 0.2487], ["Ga", 0.5014, 0.5337, 0.1386], ["O", 0.5966, 0.5172, 0.0093], ["O", 0.7413, 0.2856, 0.0955], ["O", 0.3664, 0.5137, 0.7723], ["Ga", 0.352, 0.9996, 0.1565], ["Ga", 0.5177, 0.5415, 0.3979], ["Lu", 0.6452, 0.6931, 0.9303], ["Ga", 0.4937, 0.7647, 0.2045], ["Ga", 0.3429, 0.2319, 0.9639], ["Ga", 0.4082, 0.2674, 0.2442], ["O", 0.1524, 0.4098, 0.7375], ["O", 0.5852, 0.5604, 0.5427], ["N", 0.9037, 0.3215, 0.3559], ["Lu", 0.2658, 0.5474, 0.2402], ["Ga", 0.8267, 0.9552, 0.9081], ["O", 0.6764, 0.3266, 0.4645], ["N", 0.5, 0.2744, 0.9564], ["Lu", 0.6475, 0.9488, 0.6813], ["N", 0.6321, 0.7924, 0.1195], ["N", 0.6135, 0.5369, 0.2686], ["O", 0.3868, 0.4144, 0.1769], ["O", 0.4772, 0.9447, 0.2457], ["Ga", 0.3355, 0.69, 0.4413], ["Lu", 0.0171, 0.8918, 0.1537], ["O", 0.5529, 0.8164, 0.5972], ["O", 0.9721, 0.468, 0.9165], ["O", 0.8498, 0.9301, 0.0638], ["Lu", 0.1543, 0.1607, 0.197], ["O", 0.4673, 0.7695, 0.8757], ["O", 0.7198, 0.1282, 0.672], ["Lu", 0.9079, 0.1626, 0.709], ["Lu", 0.0054, 0.6607, 0.9792], ["Lu", 0.5323, 0.9369, 0.9521], ["O", 0.046, 0.8482, 0.579], ["O", 0.8377, 0.4846, 0.1805], ["O", 0.6957, 0.8763, 0.8562], ["N", 0.3563, 0.5267, 0.411]]}, "run_times": ["r²SCAN and HSE06 on the channel's crystal in our DFT code (8 atoms): 40 s on 16 vCPUs (AMD EPYC).", "melt, quench and vibrations of the glass with PET-MAD, 6 runs (111 atoms): 1,214 to 3,063 s each on 4 vCPUs (AMD EPYC, Intel Xeon).", "r²SCAN relaxation of the glass in our DFT code, 6 runs (111 atoms): 275 to 1,348 s each on 16 vCPUs (AMD EPYC, Intel Xeon).", "levels of the glass in our DFT code, once with HSE06 and twice with dielectric-dependent PBE0, 6 runs (111 atoms): 547 to 799 s each on 16 vCPUs (AMD EPYC).", "melt and quench of the insulator on the channel with PET-MAD, 10 runs (232 atoms): 515 to 1,871 s each on 16 vCPUs (AMD EPYC, Intel Xeon).", "r²SCAN relaxation of the stack in our DFT code, 10 runs (232 atoms): 303 to 529 s each on 16 vCPUs (AMD EPYC)."]}